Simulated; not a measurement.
{"material": "ZrSe₃ on PdSe₂", "family": "stacked monolayers of unlike semiconductors", "design": {"first": "PdSe2", "second": "ZrSe3"}, "what": "The band offsets of one monolayer on another. The barrier for an electron is the second sheet's conduction edge less the first's, and for a hole the first's valence edge less the second's. Where a sheet's two faces are of different elements, the one named last faces the other sheet. A polar sheet's free structure may be given either way up. No sheet's stability was tested. Structures are Cartesian, in Å.", "method": "Each free sheet is relaxed in r²SCAN+rVV10 within its structure type, after a rough relaxation in PBEsol. Its band edges against the vacuum are HSE06's, with r²SCAN's shift by spin–orbit coupling. A slightly strained common cell, relaxed in r²SCAN+rVV10, adds the dipole that joining makes. It stands for a twisted or incommensurate stack, on which the spacing and binding depend. The sheets' mixing of states and screening of each other are left out, as are excitons, and an alloy is one ordered cell. All is in VASP, without spin polarisation.", "check_against_measurements": {"summary": "No barrier for electrons was scored against a measurement in this family. Five between dichalcogenides of Mo, W or Pt were missed by 0.07 eV on average (Baranowski 2017, Li 2021, Catanzaro 2023, Zhao 2024, Zhang 2025). The one that was found for another sheet, from MoS₂ into BN, is converted from two measurements for holes that disagree (Xing 2020, Huberich 2026), and the calculation is 1.3 eV under their mean. The barrier for holes failed its check, mostly through doubtful measurements that it missed by up to 2.8 eV, as from WSe₂ into SnS₂ (Zribi 2019). It was 0.4 to 0.5 eV too small into BN from three dichalcogenides (Ulstrup 2019, Sushko 2020, Magorrian 2022), and 0.4 too large from MoSe₂ into PbI₂ (Xiao 2020). From WS₂ into GaS it is 0.97 eV, against 0.58 for stoichiometric GaS and 0.92 for a sulphur-poor film (Lu 2021). The least change below is a guess from those misses. No binding energy was checked.", "properties": {"barrier for electrons": {"bar": "unchecked", "least_change_taken_as_resolved": "0.6 eV"}}, "failed": {"barrier for holes": "an error in a change of 1.12 eV, against a bar of 0.35 and 1.07 for predicting no change, mostly through three doubtful measurements among nine"}}, "caution": "Some of these results are doubtful; see the notes after them.", "first": {"name": "PdSe2", "formula": "PdSe2", "structure_type": "pentagons, like PdSe₂", "edges_against_the_facing_vacuum_eV": {"r2SCAN": {"valence": -5.602, "conduction": -3.962}, "HSE06": {"valence": -6.01, "conduction": -3.734}, "HSE06_with_spin_orbit_shift": {"valence": -6.001, "conduction": -3.749}}, "edges_in_this_cell's_zone": ["0.42 Å⁻¹ from Γ", "0.58 Å⁻¹ from Γ"], "gap_eV": 2.252, "least_direct_gap_eV": 2.351, "vacuum_rise_from_far_to_facing_side_eV": 0.0, "before_relaxing": {"symbols": ["Pd", "Pd", "Se", "Se", "Se", "Se"], "cell": [[5.7498, 0.0, 0.0], [0.0, 5.8793, 0.0], [0.0, 0.0, 15.3986]], "positions": [[0.0, 0.0, 7.6993], [2.8749, 2.93965, 7.6993], [2.242422, -0.67612, 7.0], [-2.242422, 0.67612, 8.3986], [0.632478, 2.26353, 7.0], [-0.632478, -2.26353, 8.3986]]}, "relaxed": {"symbols": ["Pd", "Pd", "Se", "Se", "Se", "Se"], "cell": [[5.646176, 0.0, 0.0], [0.0, 5.847984, 0.0], [0.0, 0.0, 15.520992]], "positions": [[0.0, 0.0, 7.760496], [2.823088, 2.923992, 7.760496], [2.21653, 5.15414, 7.0], [3.429645, 0.693845, 8.520992], [0.606557, 2.230148, 7.0], [5.039618, 3.617837, 8.520992]]}}, "second": {"name": "ZrSe3", "formula": "ZrSe3", "structure_type": "chains of trigonal prisms, like ZrSe₃", "edges_against_the_facing_vacuum_eV": {"r2SCAN": {"valence": -5.631, "conduction": -4.781}, "HSE06": {"valence": -5.872, "conduction": -4.564}, "HSE06_with_spin_orbit_shift": {"valence": -5.779, "conduction": -4.558}}, "edges_in_this_cell's_zone": ["Γ", "0.58 Å⁻¹ from Γ"], "gap_eV": 1.222, "least_direct_gap_eV": 1.316, "vacuum_rise_from_far_to_facing_side_eV": 0.0, "before_relaxing": {"symbols": ["Zr", "Se", "Se", "Se", "Zr", "Se", "Se", "Se"], "cell": [[3.77, 0.0, 0.0], [0.0, 5.41, 0.0], [0.0, 0.0, 20.20238]], "positions": [[2.8275, 0.740069, 8.630233], [0.9425, 1.890623, 7.0], [2.8275, 3.430398, 9.604625], [0.9425, 4.950692, 7.056215], [0.9425, 3.436459, 11.572147], [0.9425, 0.74613, 10.597755], [2.8275, 2.285904, 13.20238], [2.8275, 4.635835, 13.146165]]}, "relaxed": {"symbols": ["Zr", "Se", "Se", "Se", "Zr", "Se", "Se", "Se"], "cell": [[3.763781, 0.0, 0.0], [0.0, 5.453173, 0.0], [0.0, 0.0, 20.240007]], "positions": [[2.822836, 0.739144, 8.64573], [0.940945, 1.901928, 7.0], [2.822836, 3.465939, 9.609542], [0.940945, 5.005818, 7.026639], [0.940945, 3.470714, 11.594277], [0.940945, 0.743919, 10.630465], [2.822836, 2.307929, 13.240007], [2.822836, 4.657212, 13.213368]]}}, "alignment": "type I, with both carriers lowest in ZrSe₃", "barriers_from_first_into_second_eV": {"electron": -0.876, "hole": -0.155}, "stack": {"principal_strains": [[0.0147, 0.0033], [-0.0033, -0.0141]], "spacing_A": 3.359, "rigid_binding_meV_per_A2": 15.37, "rise_of_second_sheet_by_the_dipole_eV": -0.067, "before_relaxing": {"symbols": ["Pd", "Pd", "Se", "Se", "Se", "Se", "Pd", "Pd", "Se", "Se", "Se", "Se", "Pd", "Pd", "Se", "Se", "Se", "Se", "Pd", "Pd", "Se", "Se", "Se", "Se", "Pd", "Pd", "Se", "Se", "Se", "Se", "Pd", "Pd", "Se", "Se", "Se", "Se", "Zr", "Se", "Se", "Se", "Zr", "Se", "Se", "Se", "Zr", "Se", "Se", "Se", "Zr", "Se", "Se", "Se", "Zr", "Se", "Se", "Se", "Zr", "Se", "Se", "Se", "Zr", "Se", "Se", "Se", "Zr", "Se", "Se", "Se", "Zr", "Se", "Se", "Se", "Zr", "Se", "Se", "Se", "Zr", "Se", "Se", "Se", "Zr", "Se", "Se", "Se", "Zr", "Se", "Se", "Se", "Zr", "Se", "Se", "Se", "Zr", "Se", "Se", "Se", "Zr", "Se", "Se", "Se", "Zr", "Se", "Se", "Se", "Zr", "Se", "Se", "Se", "Zr", "Se", "Se", "Se", "Zr", "Se", "Se", "Se"], "cell": [[11.415596, 0.0, 0.0], [5.894955, 17.668047, 0.0], [0.0, 0.0, 25.036999]], "positions": [[11.540367, 11.778698, 7.760496], [8.655275, 8.834023, 7.760496], [9.244662, 6.588101, 7.0], [8.065889, 11.079945, 8.520992], [10.903399, 9.532775, 7.0], [6.407152, 8.135271, 8.520992], [11.477981, 5.889349, 7.760496], [8.59289, 2.944674, 7.760496], [9.182276, 0.698752, 7.0], [8.003504, 5.190596, 8.520992], [10.841013, 3.643426, 7.0], [6.344767, 2.245922, 8.520992], [5.832569, 11.778698, 7.760496], [2.947477, 8.834023, 7.760496], [3.536864, 6.588101, 7.0], [13.773687, 11.079945, 8.520992], [5.195601, 9.532775, 7.0], [12.11495, 8.135271, 8.520992], [5.770184, 5.889349, 7.760496], [2.885092, 2.944674, 7.760496], [3.474479, 0.698752, 7.0], [2.295706, 5.190596, 8.520992], [5.133216, 3.643426, 7.0], [12.052564, 2.245922, 8.520992], [5.707798, 0.0, 7.760496], [8.717661, 14.723372, 7.760496], [9.307048, 12.47745, 7.0], [8.128275, 16.969294, 8.520992], [10.965785, 15.422124, 7.0], [6.469538, 14.024619, 8.520992], [0.0, 0.0, 7.760496], [14.425459, 14.723372, 7.760496], [15.014846, 12.47745, 7.0], [13.836073, 16.969294, 8.520992], [5.257987, 15.422124, 7.0], [12.177336, 14.024619, 8.520992], [11.132768, 13.181555, 16.391269], [12.813643, 14.571623, 18.036999], [13.692115, 12.298085, 15.427457], [15.726928, 13.565976, 18.01036], [14.286093, 14.063344, 13.442722], [11.726746, 14.946813, 14.406534], [12.605217, 12.673276, 11.796992], [14.810234, 11.912118, 11.823631], [4.835475, 11.414751, 16.391269], [6.51635, 12.804819, 18.036999], [7.394822, 10.531281, 15.427457], [9.429635, 11.799172, 18.01036], [7.988799, 12.296539, 13.442722], [5.429452, 13.180009, 14.406534], [6.307923, 10.906471, 11.796992], [8.512941, 10.145313, 11.823631], [9.953777, 9.647946, 16.391269], [11.634652, 11.038014, 18.036999], [12.513124, 8.764476, 15.427457], [14.547937, 10.032367, 18.01036], [13.107102, 10.529734, 13.442722], [10.547755, 11.413204, 14.406534], [11.426226, 9.139666, 11.796992], [13.631243, 8.378509, 11.823631], [3.656484, 7.881141, 16.391269], [5.337359, 9.271209, 18.036999], [6.215831, 6.997671, 15.427457], [8.250644, 8.265562, 18.01036], [6.809808, 8.762929, 13.442722], [4.250461, 9.646399, 14.406534], [5.128932, 7.372862, 11.796992], [7.33395, 6.611704, 11.823631], [8.774786, 6.114337, 16.391269], [10.455661, 7.504405, 18.036999], [11.334133, 5.230867, 15.427457], [13.368946, 6.498758, 18.01036], [11.928111, 6.996125, 13.442722], [9.368764, 7.879595, 14.406534], [10.247235, 5.606057, 11.796992], [12.452252, 4.844899, 11.823631], [2.477493, 4.347532, 16.391269], [4.158368, 5.7376, 18.036999], [5.03684, 3.464062, 15.427457], [7.071653, 4.731953, 18.01036], [5.630817, 5.22932, 13.442722], [3.07147, 6.11279, 14.406534], [3.949941, 3.839252, 11.796992], [6.154959, 3.078095, 11.823631], [7.595795, 2.580727, 16.391269], [9.27667, 3.970795, 18.036999], [10.155142, 1.697257, 15.427457], [12.189955, 2.965148, 18.01036], [10.74912, 3.462515, 13.442722], [8.189773, 4.345985, 14.406534], [9.068244, 2.072448, 11.796992], [11.273261, 1.31129, 11.823631], [1.298502, 0.813923, 16.391269], [2.979377, 2.203991, 18.036999], [9.752804, 17.598499, 15.427457], [5.892662, 1.198344, 18.01036], [4.451826, 1.695711, 13.442722], [1.892479, 2.579181, 14.406534], [2.77095, 0.305643, 11.796992], [10.870923, 17.212532, 11.823631], [12.311759, 16.715165, 16.391269], [8.097679, 0.437186, 18.036999], [14.871106, 15.831695, 15.427457], [16.905919, 17.099586, 18.01036], [15.465084, 17.596953, 13.442722], [7.010782, 0.812376, 14.406534], [13.784208, 16.206885, 11.796992], [15.989225, 15.445727, 11.823631], [6.014466, 14.94836, 16.391269], [7.695341, 16.338428, 18.036999], [8.573813, 14.06489, 15.427457], [10.608626, 15.332781, 18.01036], [9.16779, 15.830148, 13.442722], [6.608443, 16.713618, 14.406534], [7.486914, 14.44008, 11.796992], [9.691932, 13.678923, 11.823631]]}, "relaxed": {"symbols": ["Pd", "Pd", "Se", "Se", "Se", "Se", "Pd", "Pd", "Se", "Se", "Se", "Se", "Pd", "Pd", "Se", "Se", "Se", "Se", "Pd", "Pd", "Se", "Se", "Se", "Se", "Pd", "Pd", "Se", "Se", "Se", "Se", "Pd", "Pd", "Se", "Se", "Se", "Se", "Zr", "Se", "Se", "Se", "Zr", "Se", "Se", "Se", "Zr", "Se", "Se", "Se", "Zr", "Se", "Se", "Se", "Zr", "Se", "Se", "Se", "Zr", "Se", "Se", "Se", "Zr", "Se", "Se", "Se", "Zr", "Se", "Se", "Se", "Zr", "Se", "Se", "Se", "Zr", "Se", "Se", "Se", "Zr", "Se", "Se", "Se", "Zr", "Se", "Se", "Se", "Zr", "Se", "Se", "Se", "Zr", "Se", "Se", "Se", "Zr", "Se", "Se", "Se", "Zr", "Se", "Se", "Se", "Zr", "Se", "Se", "Se", "Zr", "Se", "Se", "Se", "Zr", "Se", "Se", "Se", "Zr", "Se", "Se", "Se"], "cell": [[11.415596, 0.0, 0.0], [5.894955, 17.668047, 0.0], [0.0, 0.0, 25.123397]], "positions": [[11.538378, 11.77823, 7.779081], [8.658683, 8.834165, 7.781221], [9.252013, 6.587851, 7.046211], [8.061972, 11.092482, 8.482956], [10.878064, 9.547347, 7.019283], [6.429255, 8.133968, 8.512455], [11.477782, 5.886042, 7.778853], [8.599064, 2.939238, 7.767782], [9.200121, 0.706795, 7.0], [7.996099, 5.171537, 8.520628], [10.827138, 3.655598, 7.032146], [6.362217, 2.229428, 8.474839], [5.827596, 11.77772, 7.772027], [2.954017, 8.826518, 7.755688], [3.561614, 6.588565, 7.014202], [13.75604, 11.058612, 8.496746], [5.18566, 9.539731, 7.031649], [12.135185, 8.124635, 8.468285], [5.774583, 5.88606, 7.789795], [2.888637, 2.946944, 7.794224], [3.481509, 0.70567, 7.037406], [2.298063, 5.202609, 8.510257], [5.108927, 3.659533, 7.031353], [12.067391, 2.240192, 8.504331], [11.598589, 17.662574, 7.767515], [8.718491, 14.717198, 7.764834], [9.32833, 12.488639, 7.006125], [8.112078, 16.9515, 8.497311], [10.951754, 15.425761, 7.030007], [6.475131, 14.019403, 8.482578], [17.307722, 17.665634, 7.766949], [14.421135, 14.723984, 7.795702], [15.019464, 12.485203, 7.043776], [13.834771, 16.983553, 8.493839], [5.224648, 15.432951, 7.018776], [12.183109, 14.02491, 8.527007], [11.132343, 13.182304, 16.474012], [12.830625, 14.578621, 18.123397], [13.692446, 12.296275, 15.508618], [15.721356, 13.555877, 18.103693], [14.295886, 14.058907, 13.513359], [11.730634, 14.944543, 14.471454], [12.600685, 12.657222, 11.863008], [14.837143, 11.925707, 11.891663], [4.838557, 11.416514, 16.472793], [6.538145, 12.814924, 18.122608], [7.394155, 10.534429, 15.497731], [9.417309, 11.78865, 18.103622], [7.993092, 12.294974, 13.497181], [5.435689, 13.179366, 14.470694], [6.302765, 10.895479, 11.814775], [8.529593, 10.135211, 11.901504], [9.951956, 9.647695, 16.469108], [11.648864, 11.045375, 18.121792], [12.511882, 8.758845, 15.499039], [14.536892, 10.022334, 18.101898], [13.116638, 10.52777, 13.508693], [10.550596, 11.417039, 14.473806], [11.406281, 9.151364, 11.872724], [13.633061, 8.386834, 11.845386], [3.654999, 7.879202, 16.471767], [5.35259, 9.280091, 18.122986], [6.216497, 6.997729, 15.506611], [8.239752, 8.25177, 18.101938], [6.79482, 8.763672, 13.506615], [4.24913, 9.646562, 14.475526], [5.091554, 7.358456, 11.863938], [7.331381, 6.638554, 11.874563], [8.777324, 6.11358, 16.469564], [10.472978, 7.513909, 18.120193], [11.330388, 5.226922, 15.487548], [13.357344, 6.488892, 18.10741], [11.925039, 6.995865, 13.493309], [9.365369, 7.878628, 14.471363], [10.239612, 5.604687, 11.80964], [12.462408, 4.83632, 11.876681], [2.473178, 4.347887, 16.472076], [4.172553, 5.743188, 18.122247], [5.030624, 3.465446, 15.504737], [7.064849, 4.719977, 18.103398], [5.62065, 5.233533, 13.510102], [3.064792, 6.111924, 14.470461], [3.963233, 3.81366, 11.797538], [6.204734, 3.104464, 11.931946], [7.59726, 2.582078, 16.469072], [9.297344, 3.979125, 18.120105], [10.151569, 1.697235, 15.489346], [12.175955, 2.953183, 18.10216], [10.734151, 3.457202, 13.486207], [8.188263, 4.348558, 14.468935], [9.061095, 2.04926, 11.78013], [11.291311, 1.30107, 11.895056], [1.297055, 0.814344, 16.463995], [2.992251, 2.211041, 18.119444], [9.75861, 17.598244, 15.49647], [5.882345, 1.188912, 18.100405], [4.462301, 1.698754, 13.498976], [1.891507, 2.584956, 14.470347], [2.73852, 0.319428, 11.898553], [10.864709, 17.241946, 11.794238], [12.313299, 16.714047, 16.470697], [8.114097, 0.447266, 18.121893], [14.88074, 15.832412, 15.502273], [16.89596, 17.086829, 18.099777], [15.456258, 17.591872, 13.492056], [7.011533, 0.811253, 14.471669], [13.725597, 16.180836, 11.908117], [15.966511, 15.468054, 11.80753], [6.019675, 14.948478, 16.469123], [7.713884, 16.350087, 18.118253], [8.582893, 14.066144, 15.49199], [10.599886, 15.323986, 18.107136], [9.186834, 15.833397, 13.493702], [6.609748, 16.710536, 14.468747], [7.465059, 14.452773, 11.88818], [9.687468, 13.684588, 11.816922]]}}, "notes_on_the_results": {"warnings": ["One barrier is too near zero for this method to settle the type of alignment."]}, "run_times": ["r²SCAN+rVV10 relaxation of a free sheet in VASP, on 6×6 k-points (6 atoms): 1,271 s on 16 vCPUs (Intel Xeon).", "r²SCAN and HSE06 bands of a free sheet in VASP, on 8×8 k-points (6 atoms): 266 s on 16 vCPUs (AMD EPYC).", "r²SCAN bands of a free sheet with spin–orbit coupling in VASP, on 16×16 k-points (6 atoms): 505 s on 16 vCPUs (AMD EPYC).", "r²SCAN+rVV10 relaxation of a free sheet in VASP, on 9×6 k-points (8 atoms): 1,345 s on 16 vCPUs (Intel Xeon).", "r²SCAN and HSE06 bands of a free sheet in VASP, on 12×10 k-points (8 atoms): 1,225 s on 60 vCPUs (Intel Xeon).", "r²SCAN bands of a free sheet with spin–orbit coupling in VASP, on 12×10 k-points (8 atoms): 183 s on 60 vCPUs (Intel Xeon).", "r²SCAN+rVV10 search for the stack's spacing in VASP, on 2×2 k-points (116 atoms): 2,830 s on 60 vCPUs (AMD EPYC).", "r²SCAN+rVV10 relaxation of the stack in VASP, on 2×2 k-points, 2 runs (116 atoms): 2,017 to 4,444 s each on 60 vCPUs (AMD EPYC).", "r²SCAN+rVV10 energy and dipole of the stack in VASP, on 2×2 k-points (116 atoms): 1,941 s on 60 vCPUs (AMD EPYC).", "r²SCAN+rVV10 energy and dipole of the stack's lower sheet in VASP, on 2×2 k-points (36 atoms): 550 s on 60 vCPUs (AMD EPYC).", "r²SCAN+rVV10 energy and dipole of the stack's upper sheet in VASP, on 2×2 k-points (80 atoms): 1,035 s on 60 vCPUs (AMD EPYC)."]}